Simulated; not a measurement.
{"formula": "Cd3ZnS4", "space_group": "P-43m", "property": "point defect", "of": {"defect": "S on Zn's site"}, "method": {"name": "DD-RSH-CAM supercell at one k-point, with the atoms held where r²SCAN left them after a search in PBEsol, and corrected for its size", "program": "VASP 6.6.1, with our DFT code for the band gap and the permittivities, and pydefect 0.10.1 for the correction", "known_error": "This sort of defect wasn't checked systematically, but donors' levels deeper than 0.1 eV were 0.4 eV from measured ones on average, and anion vacancies' 0.2 eV."}, "notes": ["Only the nearest neighbours are listed, so longer bonds may be left out.", "The remaining notes are on the crystal's structure and ground state.", "The gap in r²SCAN is typically 20 to 30% too narrow, by our tests."], "caution": "Some of these results are doubtful; see the notes after them.", "values": {"host_band_gap_eV": 2.93, "stable_charges": [3, 2, 1, 0, -1, -2], "transition_levels": [{"charges": "+3/+2", "above_valence_band_eV": 0.32, "below_conduction_band_eV": 2.61}, {"charges": "+2/+1", "above_valence_band_eV": 0.5, "below_conduction_band_eV": 2.42}, {"charges": "+1/0", "above_valence_band_eV": 1.26, "below_conduction_band_eV": 1.67}, {"charges": "0/-1", "above_valence_band_eV": 2.12, "below_conduction_band_eV": 0.81}, {"charges": "-1/-2", "above_valence_band_eV": 2.6, "below_conduction_band_eV": 0.33}]}, "structure": {"cell": {"a": 5.753}, "sites": [["Cd", "3c", 0, 0.5, 0.5], ["Zn", "1a", 0, 0, 0], ["S", "4e", 0.2365, 0.2365, 0.2365]], "relaxed_in": "r²SCAN", "starting_structure": "a calculated one from the Materials Project"}, "ground_state": {"method": "r²SCAN", "program": "our DFT code", "energy_above_hull_meV_per_atom": 13, "magnetic_order": "none"}, "notes_on_the_results": {"notes": ["Charges from +4 to −2 were calculated, in a supercell of 48 atoms whose images lie 10.0 Å apart. There, at one mean-value k-point, away from Γ, VASP relaxed 25 defect structures with PBEsol, and then, with r²SCAN, the best at each charge that the defect held. A relaxation stops, often at its first step in the second functional, once it is predicted to gain under 4 meV more in the first or 8 meV in the second, and that gain is counted. One that runs out of steps may have up to 50 meV left. The size correction (after Kumagai and Oba) uses a static permittivity of 9.1.", "VASP then ran DD-RSH-CAM on six of the defect's structures and on the perfect cell, with the atoms held. Those are the states that were stable in r²SCAN or might become so, and the hybrid hasn't tested any other charge. The valence-band top is the perfect cell's highest level, moved by r²SCAN's step from its k-point to the true top, and the gap of 2.9 eV is DD-RSH-CAM's by our DFT code. DD-RSH-CAM's share of exact exchange falls from 100% at short range to 18% at long range, which is the inverse of the crystal's electronic permittivity, and is half way between at 0.4 Å.", "As the Fermi level rises through the gap, the defect's charge goes from +3 to +2, then +1, then 0, then −1, then −2. (+3/+2) lies 0.32 eV above the valence-band top and 2.61 eV below the conduction-band bottom. (+2/+1) lies 0.50 eV above the valence-band top and 2.42 eV below the conduction-band bottom. (+1/0) lies 1.26 eV above the valence-band top and 1.67 eV below the conduction-band bottom. (0/−1) lies 2.12 eV above the valence-band top and 0.81 eV below the conduction-band bottom. (−1/−2) lies 2.60 eV above the valence-band top and 0.33 eV below the conduction-band bottom.", "Counting from the valence-band top, the study from r²SCAN's energies, in HSE06's gap of 2.3 eV, has (+2/+1) at 0.21 eV; (+1/0) at 0.85 eV; (0/−1) at 1.71 eV; (−1/−2) at 2.09 eV. That puts (+2/+1) 2.13 eV, (+1/0) 1.48 eV, (0/−1) 0.62 eV and (−1/−2) 0.24 eV below HSE06's conduction-band bottom.", "At a charge of +3, with one unpaired electron and 69% of the atoms' spin on one S, it has 3 S at 2.06 to 2.12 Å, where Zn had 4 S at 2.36 Å (of which 1 S is now 2.88 Å away). At a charge of +2, it has 3 S at 2.10 to 2.45 Å, where Zn had 4 S at 2.36 Å (of which 1 S is now 2.77 Å away). At a charge of +1, with one unpaired electron and 84% of the atoms' spin on three S, it has 2 S at 2.10 Å, where Zn had 4 S at 2.36 Å (of which 2 S are now 2.90 Å away), and lies 0.5 Å off the site. At a charge of 0, it has 3 S at 2.27 to 2.45 Å, where Zn had 4 S at 2.36 Å (of which 1 S is now 3.32 Å away), and lies 0.9 Å off the site. At a charge of −1, with one unpaired electron and 64% of the atoms' spin on one S, it has 1 S at 2.09 Å, where Zn had 4 S at 2.36 Å (of which 3 S are now 2.85 to 3.42 Å away), and lies 1.2 Å off the site, and one S atom has moved 0.7 Å away from the defect's site.", "At a charge of +2, DD-RSH-CAM leaves a force of 1.0 eV/Å, net of any in the perfect cell, on an atom, so that state might gain up to some tenths of an eV by relaxing.", "The charge +2 is stable by only 0.09 eV, which is within this method's error, so it may not be stable at all."]}, "run_times": {"this_property": ["Our DFT code, r²SCAN DFPT permittivity and Born charges with their ground state (8 atoms, 5×5×5 k-mesh, further k-points of its own for the field's response): 42 s on 4 vCPUs (AMD EPYC).", "Our DFT code, RPA@r²SCAN dielectric matrix at one q-point with its ground state (8 atoms, 4 k-points, 794 empty bands, 150 eV screening cutoff): 12 s on 16 vCPUs (AMD EPYC).", "Our DFT code, DD-RSH-CAM single point (8 atoms, 54 k-points): 22 s on 16 vCPUs (AMD EPYC).", "Our DFT code, r²SCAN single point (8 atoms, 54 k-points): 11 s on 4 vCPUs (Intel Xeon).", "Our DFT code, HSE06 single point (8 atoms, 54 k-points): 15 s on 16 vCPUs (AMD EPYC).", "Our DFT code, r²SCAN single point with band energies (8 atoms, 5×5×5 k-mesh, bands at 4 k-points): 6 s on 4 vCPUs (AMD EPYC).", "Our DFT code, r²SCAN DFPT Γ-point phonons, permittivity and Born charges with their ground state (8 atoms, 5×5×5 k-mesh, further k-points of its own for the field's response): 21 s on 16 vCPUs (AMD EPYC).", "pydefect, finite-size charge corrections, 31 runs: 2 to 3 s each on 4 vCPUs, summing to 64 s.", "Its runs, timed or not, include those on the perfect crystal, and the semilocal search for the defect's structures."]}}